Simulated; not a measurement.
{"property": "binding of a point defect to a dislocation", "host": "Ge", "host_structure": "diamond-cubic", "dislocation": "30° Shockley partial", "burgers_vector": "1/6⟨112⟩, 2.32 Å long", "line": "⟨110⟩", "glide_plane": "{111}", "form": "glide set, with its core atoms paired along the line", "defect": "Ni in place of Ge", "series": ["Substitutes for Ge, and its vacancy, at the 30° Shockley partial in Ge, by defect", "Ni in place of Ge at the dislocations of Ge, by dislocation", "Substitutional Ni at the 30° Shockley partial in diamond-cubic elements, by host"], "definition": "The defect's energy in the perfect crystal less that at its best place found at the core, each over the same cell without it, so that a positive value means attraction. The defect is defined by the atoms added and removed, and may take any shape. The main value has the Fermi level at the middle of each method's own gap, and on each side the charge that HSE06 makes stable there, among those found. The cores' own bands keep their filling.", "cell": "A periodic cell of 576 atoms, 16.1 Å long along the line, has two straight dislocations of opposite sign, joined by a ribbon of intrinsic stacking fault. Each lies 19 Å from the nearest other, and the cell was strained to cancel its mean stress, except along the line. One dislocation takes the defect.", "method": "Plane-wave PAW DFT in our DFT code, at 0 K, with no vibrations or spin–orbit coupling. Every run has a cutoff of 330 eV (the middle of its fade, and below the program's default for many elements), with our DFT code's larger frozen core for Ge, and Gaussian smearing of 0.01 eV. r²SCAN relaxed the structures, at its own lattice. The values in HSE06 and a dielectric-dependent r²SCAN hybrid (5.6% exact exchange, which is 1/ε∞ in r²SCAN) are single points on those. Each supercell's energy follows our DFT code's search for lower electronic states, magnetic ones included. The reference is a perfect supercell of 576 atoms with the same length along the line. Forces are under 0.02 eV/Å, at the k-point (¼, ¼, ¼). Charged cells have Kumagai and Oba's correction, with r²SCAN's static permittivity (a mean of 17.7), and the two cells are aligned by the potential at the atoms farthest from the cores. A charge counts only where our own test finds its carriers bound to the defect, and not spread through the cell or along a core. A carrier that only a hybrid's own relaxation would trap is missed.", "search": "At the core the learned potential PET-OMat made 79 relaxations, from unlike sites and from random leaps. At each charge of the main search another learned potential relaxed 59 starts. DFT relaxed 15 structures: the lowest of those and some sites picked for their strain or bonding, and at other charges its own lowest and some with a bond opened. The perfect crystal was searched likewise, with 7 in DFT.", "known_errors": "This kind of calculation missed its small check against measurements. In Si, r²SCAN binds neutral O 44% and neutral B 90% more strongly than measured, and neutral Au 53% more weakly, though measurements average over sites. A weaker check of sites, mostly against images of nitride alloys, passed with 9 of 10: in eight cases in GaN, AlN and diamond (four from one experiment) r²SCAN puts the solute on the observed side of the core, as its size alone would, and in GaN it picks the dislocation that gathers more Al, but not the one that gathers more Mg. Binding energies in other hosts, and the charge levels, are unchecked. In 15 repeats, a cell with 1.8 times the atoms changed r²SCAN's binding by 0.025 eV (3%) on average, and by up to 0.08 eV (20%) for a charged dopant in GaAs. In 5, a longer line changed it by 0.016 eV (1%) on average. In 29 random cases, two searches from different seeds, one twice as wide and neither with exchanges of atoms, gave main values within 0.05 eV in 25. For a vacancy and an interstitial in SiC they differed by 0.6 and 0.7 eV (19 and 66%). In 6 cases the energy at some charge differed by over 0.1 eV, so the other charges and the levels are less sure. On 67 bindings in 14 semiconductors, r²SCAN in VASP differed by 0.024 eV (2%) on average, and at most by 0.18 eV (43%), for Cu in InP. That leaves out five in which VASP ended in another spin state, and those in which it gave no value. In 58 tests of r²SCAN, PBEsol and RPBE on small cells, these settings gave forces within 0.5% of those at 600 eV with the default cores.", "doubts": ["Some of these results are doubtful; see the notes after them."], "charge": {"at_the_core": -2, "in_the_perfect_crystal": -1}, "binding_energy_eV": {"r²SCAN": 0.72, "HSE06": 0.92, "dielectric-dependent r²SCAN hybrid": 0.75}, "agreement": "All find attraction. They span 0.20 eV, or 25% of their mean size.", "by_charge": {"+2": {"r²SCAN at the core": "leaves holes in a band", "r²SCAN in the perfect crystal": "4 Ge at 2.29 Å, 0.0 μB, and metastable, as freeing carriers to a band gains 0.11 eV"}, "+1": {"r²SCAN at the core": "not calculated", "r²SCAN in the perfect crystal": "4 Ge at 2.29–2.30 Å, 1.0 μB"}, "0": {"r²SCAN at the core": "4 Ge at 2.31–2.32 Å, 0.0 μB", "r²SCAN in the perfect crystal": "4 Ge at 2.30 Å, 2.0 μB", "binding_eV": {"r²SCAN": 0.78, "HSE06": 0.92}}, "−1": {"r²SCAN at the core": "4 Ge at 2.31–2.32 Å, 1.0 μB", "r²SCAN in the perfect crystal": "4 Ge at 2.30 Å, 3.0 μB", "binding_eV": {"r²SCAN": 0.79, "HSE06": 0.9}}, "−2": {"r²SCAN at the core": "4 Ge at 2.28–2.30 Å, 0.0 μB", "r²SCAN in the perfect crystal": "4 Ge at 2.27–2.29 Å, 2.0 μB", "binding_eV": {"r²SCAN": 0.93, "HSE06": 0.94}}}, "charge_levels": {"about": "Transitions between the charges that count, in eV above the perfect crystal's valence edge, so with no shallow, hydrogen-like ones. HSE06 has only the charges that r²SCAN makes stable in or near its gap, at the core or in the crystal. The core's are given only within the window in which the clean core stays neutral, as judged by the clean array's bands and by opening a bond to trap two carriers.", "r²SCAN": {"crystal's_gap": 0.34, "in_the_perfect_crystal": {"0/−1": 0.09}, "window": [0.09, 0.23], "at_the_core": "none found", "binding_eV_with_the_Fermi_level_at_the_window's_ends": [0.78, 0.79]}, "HSE06": {"crystal's_gap": 0.77, "in_the_perfect_crystal": {"0/−1": 0.1, "−1/−2": 0.4}, "window": [0.11, 0.61], "at_the_core": {"−1/−2": 0.37}, "binding_eV_with_the_Fermi_level_at_the_window's_ends": [0.91, 0.94]}}, "by_place": {"about": "r²SCAN's binding at each unlike place that it relaxed, with the charge 0 there and in the perfect crystal. It leaves out 1 where the defect didn't hold that charge or the other dislocation changed, which may be lower.", "columns": ["x from the core's middle (Å)", "y", "the clean site's volume (% over the crystal's)", "nearest atoms", "binding (eV)"], "rows": [[2.1, -0.1, 8.5, "4 Ge at 2.31–2.32 Å, with 0 μB, for 2 in the crystal", 0.78], [-1.9, 0.0, 8.5, "4 Ge at 2.30–2.32 Å, with 0 μB, for 2 in the crystal", 0.71], [0.4, 0.9, 2.3, "4 Ge at 2.28–2.40 Å, with 0 μB, for 2 in the crystal", 0.56], [-0.1, 0.9, 1.7, "4 Ge at 2.29–2.39 Å, with 0 μB, for 2 in the crystal", 0.56], [-1.1, 4.0, -4.8, "4 Ge at 2.27–2.29 Å, with 0 μB, for 2 in the crystal", 0.38]]}, "structures_in_r²SCAN": {"about": "Of the main states. Atoms are given in Å from the guest, with z along the line, and at the core y normal to {111}. The crystal's nearest neighbours are 2.46 Å apart. A Löwdin charge depends on its basis, and suits only a comparison of the two places.", "clean_core": {"period_ang": 8.03, "in_8.03_ang_of_line": {"rings_of_3_4_5_or_7_atoms": {"5": 3}, "atoms_without_their_four_usual_neighbours": {}}, "shortest_and_longest_bonds_ang": {"Ge–Ge": [2.41, 2.57]}, "least_and_greatest_bond_angle_deg": [90, 126]}, "at_the_core": {"ang_from_the_core's_middle": 2.1, "side": "level with its middle", "clean_site's_Voronoi_volume_percent_over_the_crystal's": 8.5, "clean_site's_neighbours": {"Ge": 4}, "electron's_potential_energy_at_the_clean_site_over_the_far_atoms'_eV": -0.02, "nearest_atoms": "4 Ge at 2.28–2.30 Å", "ang_off_its_site": 0.07, "host_atoms_that_moved_over_0.3_bonds": 0, "Lowdin_charge_e": 0.54, "moment_added_to_the_cell_muB": 0.0, "charge_correction_eV": 0.16, "atoms": ["Ni 0.00 0.00 0.00", "Ge -0.37 -2.14 -0.69", "Ge 1.18 0.66 -1.84", "Ge 1.20 0.92 1.72", "Ge -1.86 0.82 1.06", "Ge 0.87 -3.13 1.31", "Ge -1.97 3.22 0.35", "Ge 0.19 0.04 3.82", "Ge 3.48 0.03 1.72", "Ge 1.37 3.18 -1.91", "Ge 0.23 -0.03 -4.09", "Ge 0.28 4.14 0.10", "Ge 3.49 -0.01 -2.25", "Ge -0.21 -2.39 3.40", "Ge -4.12 0.01 0.66", "Ge 1.43 3.34 2.09", "Ge 0.88 -3.28 -2.53", "Ge -1.99 1.03 3.60", "Ge -2.62 -3.21 -0.99", "Ge 3.27 -2.44 1.51"]}, "in_the_perfect_crystal": {"nearest_atoms": "4 Ge at 2.30 Å", "ang_off_its_site": 0.01, "host_atoms_that_moved_over_0.3_bonds": 0, "Lowdin_charge_e": 0.66, "moment_added_to_the_cell_muB": 3.0, "guest's_Hirshfeld_moment_muB": 1.02, "charge_correction_eV": 0.04, "atoms": ["Ni 0.00 0.00 0.00", "Ge 1.09 -0.77 1.87", "Ge 0.00 2.30 0.00", "Ge -2.17 -0.77 0.00", "Ge 1.08 -0.77 -1.88", "Ge -1.14 3.26 1.97", "Ge 0.02 -0.02 3.97", "Ge -3.45 -0.02 1.97", "Ge 2.28 3.26 0.00", "Ge -1.14 3.26 -1.98", "Ge 3.44 -0.02 2.00", "Ge -3.45 -0.02 -1.98", "Ge 3.43 -0.02 -2.01", "Ge 0.02 -0.02 -3.98", "Ge -2.31 -3.24 0.00", "Ge 1.16 -3.24 2.00", "Ge 1.16 -3.24 -2.01"]}}, "notes_on_the_results": {"doubts": ["Our DFT code warned of gap_may_close in HSE06 and the dielectric-dependent r²SCAN hybrid."]}, "run_times": ["r²SCAN relaxation of the host alone in the dipole's cell, with a search for lower electronic states, in our DFT code (576 atoms): 397 s on 32 vCPUs (AMD EPYC).", "a search of a defect's sites and shapes, with the learned potential PET-OMat, 2 runs (576 atoms): 103 to 136 s each on 16 vCPUs (Intel Xeon).", "r²SCAN relaxation of the defect in the dipole's cell, with a search for lower electronic states, in our DFT code, 15 runs (576 atoms): 1,089 to 1,999 s each on 32 vCPUs (AMD EPYC, Intel Xeon).", "relaxations with a learned potential, and not DFT, 9 runs (576 atoms): 5 to 21 s each on one shared H100.", "HSE06 single point of the defect in the dipole's cell, with a search for lower electronic states, in our DFT code, 4 runs (576 atoms): 98 to 133 s each on one H200.", "HSE06 single point of the host alone in the dipole's cell, with a search for lower electronic states, in our DFT code (576 atoms): 48 s on one H200.", "r²SCAN relaxation of carriers that the clean core traps, in the dipole's cell, with a search for lower electronic states, in our DFT code, 2 runs (576 atoms): 408 to 462 s each on 32 vCPUs (AMD EPYC).", "dielectric-dependent r²SCAN hybrid single point of the defect in the dipole's cell, with a search for lower electronic states, in our DFT code (576 atoms): 86 s on one H200.", "dielectric-dependent r²SCAN hybrid single point of the host alone in the dipole's cell, with a search for lower electronic states, in our DFT code (576 atoms): 66 s on one H200.", "r²SCAN relaxation of the host alone in the perfect supercell, with a search for lower electronic states, in our DFT code (576 atoms): 359 s on 32 vCPUs (AMD EPYC).", "r²SCAN relaxation of the defect in the perfect supercell, with a search for lower electronic states, in our DFT code, 7 runs (576 atoms): 1,236 to 2,686 s each on 32 vCPUs (AMD EPYC, Intel Xeon).", "HSE06 single point of the defect in the perfect supercell, with a search for lower electronic states, in our DFT code, 5 runs (576 atoms): 86 to 218 s each on one H200.", "HSE06 single point of the host alone in the perfect supercell, with a search for lower electronic states, in our DFT code (576 atoms): 46 s on one H200.", "dielectric-dependent r²SCAN hybrid single point of the defect in the perfect supercell, with a search for lower electronic states, in our DFT code (576 atoms): 128 s on one H200.", "dielectric-dependent r²SCAN hybrid single point of the host alone in the perfect supercell, with a search for lower electronic states, in our DFT code (576 atoms): 62 s on one H200."]}